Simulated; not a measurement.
{"formula": "GeS", "space_group": "Pmma", "property": "orbital make-up of the electronic states", "method": {"name": "r²SCAN+rVV10, with Löwdin's projections of the states", "program": "our DFT code", "known_error": "In our tests on 61 crystals, our DFT code and VASP agreed within 0.05 eV on a centre and 1 point on a share nine times in ten, but another choice of orbitals often changes a share by 10 to 60% of itself, and typically moves a centre by 0.1 eV, or by 0.3 for an early metal's d and 0.7 for a metal's p."}, "notes": ["Our DFT code projects the states on free atoms' orbitals, made orthogonal by Löwdin's method, and our own script averages over energy, so counts and shares are approximate.", "A shell's centre is the mean energy of the middle 80% of its filled states, over all its element's atoms, and its marks are the means around their 10% and 90% points. Its count includes its share of the bonds, so a formally empty shell has one too.", "Energies are from the Fermi level, and states are counted down to −17 eV. A shell may have gaps between its marks, so its centre is a mean and needn't be a level. Weight in a distant band can pull a mark far out, and the centre too.", "Densities of states are of both spins, and are converged to about 5%, except beside narrow peaks and in dips. Those at the Fermi level are averaged over about 0.1 eV, so beside a steep edge they take in its tail.", "The rest of the states lies in shells that aren't named, such as most elements' outer s, or in no orbital, as between the atoms."], "caution": "The crystal's structure or ground state is in some doubt; see the notes after the results.", "values": {"filled_shells": {"Ge 4s": {"electrons_per_atom": 1.3, "centre_eV": -10.21, "lower_mark_eV": -15.2, "upper_mark_eV": -5.0}, "Ge 4p": {"electrons_per_atom": 2.4, "centre_eV": null, "lower_mark_eV": null, "upper_mark_eV": -2.6}, "S 3p": {"electrons_per_atom": 4.5, "centre_eV": -3.72, "lower_mark_eV": -7.2, "upper_mark_eV": -1.8}}, "states_at_the_fermi_level_per_eV_per_atom": 0.008, "mean_states_per_eV_per_atom_in_ranges_from_the_fermi_level": {"−1.5 to 0 eV": 0.12, "−0.3 to 0 eV": 0.023, "0 to 0.3 eV": 0.012, "0 to 1.5 eV": 0.13}, "shares_at_the_fermi_level_percent": {"S 3p": 47, "Ge 4p": 25, "Ge 4s": 25, "the rest": 3}, "states_at_the_fermi_level_per_eV_per_atom_of_its_element": {"Ge 4s": 0.004, "Ge 4p": 0.004, "S 3p": 0.007}}, "structure": {"cell": {"a": 4.137, "b": 3.41, "c": 7.447}, "sites": [["Ge", "2e", 0.25, 0, 0.0912], ["S", "2f", 0.25, 0.5, 0.2855]], "relaxed_in": "r²SCAN+rVV10", "starting_structure": "a calculated one from the Alexandria database"}, "ground_state": {"method": "r²SCAN+rVV10", "program": "our DFT code", "energy_above_hull_meV_per_atom": 50, "magnetic_order": "none"}, "notes_on_the_results": {"notes": ["Part of Ge 4p lies far down, among the s bands, which pull its lower mark down to −13.3 eV, and can pull its centre too, which comes out at −5.78 eV, so neither is given as a value.", "Within 1.5 eV of the Fermi level the density of states, per eV and atom and averaged over about 0.1 eV, is highest (0.37) at the upper end of that range. Within 1.5 eV of the Fermi level it is lowest (0.004) at +0.05 eV.", "The remaining notes are on the crystal's structure and ground state.", "Another structure of this formula, a measured one (COD 2107064) in space group Pnma, lies 30 meV per atom below the crystal.", "The ground state's bands, in r²SCAN+rVV10, touch or overlap only slightly, and that functional can close a real gap."]}, "run_times": {"this_property": ["Our DFT code, r²SCAN+rVV10 single point with density of states (4 atoms, 252 k-points, 2,736-point k-mesh for the density of states): 7 s on 16 vCPUs (AMD EPYC)."]}}